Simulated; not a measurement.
{"formula": "CdC7H2O6·3H2O", "space_group": "P1", "property": "effective masses", "method": {"name": "r²SCAN without spin–orbit coupling or phonons, as the bare bands' conductivity masses, averaged over each edge's carriers at 300 K", "program": "The DFT code and BoltzTraP2 26.3.1"}, "notes": ["A carrier's mass is the harmonic mean over directions.", "The distance to the next band is the least at one k-point, among the states within 0.1 eV of the edge.", "Coordinates of k are in the reciprocal axes of the conventional cell.", "The remaining notes are on the crystal's structure and ground state.", "The gap in r²SCAN is typically 20 to 30% too narrow, by our tests."], "caution": "Some of these results are doubtful; see the notes after them.", "structure": {"cell": {"a": 5.35, "b": 6.273, "c": 8.14, "alpha": 97.94, "beta": 105.17, "gamma": 110.21}, "sites": [["Cd", "1a", -0.007, -0.0023, -0.0055], ["H", "1a", 0.0272, 0.4537, 0.5023], ["H", "1a", 0.0797, 0.4461, 0.9478], ["H", "1a", 0.3439, 0.1763, 0.7416], ["H", "1a", 0.3877, 0.1772, 0.559], ["H", "1a", 0.3712, 0.755, 0.8259], ["H", "1a", 0.4959, 0.5662, 0.7884], ["H", "1a", 0.6671, 0.9651, 0.5878], ["H", "1a", 0.7989, 0.292, 0.7973], ["C", "1a", 0.2953, 0.8219, 0.2544], ["C", "1a", 0.5007, 0.724, 0.3416], ["C", "1a", 0.6772, 0.8168, 0.5097], ["C", "1a", 0.6815, 0.2567, 0.1595], ["C", "1a", 0.6944, 0.4524, 0.2962], ["C", "1a", 0.8804, 0.5347, 0.4622], ["C", "1a", 0.8811, 0.7252, 0.5816], ["O", "1a", 0.0524, 0.8097, 0.7366], ["O", "1a", 0.1384, 0.7182, 0.097], ["O", "1a", 0.3001, 1.0039, 0.3409], ["O", "1a", 0.4566, 0.2694, 0.681], ["O", "1a", 0.4712, 0.1684, 0.0223], ["O", "1a", 0.504, 0.5416, 0.2355], ["O", "1a", 0.5422, 0.7238, 0.8559], ["O", "1a", 0.8911, 0.2033, 0.1984], ["O", "1a", 0.9878, 0.2983, 0.8562]], "relaxed_in": "r²SCAN", "starting_structure": "a measured one from the Crystallography Open Database"}, "values": {"electron_mass_mₑ": 5.9, "electron_masses_by_direction_mₑ": {"at 15° from [1−10]": 3.2, "at 20° from [110]": 10, "at 13° from the normal to the ab plane": 11}, "electron_density_of_states_mass_mₑ": 5.8, "effective_density_of_conduction_states_at_300_K_per_cm3": 3.5e+20, "conduction_bottom_at": "zone-boundary point k = (0.5, 0, −0.5)", "distance_to_the_next_conduction_band_eV": 0.52, "hole_mass_mₑ": 4.1, "hole_masses_by_direction_mₑ": {"at 18° from the normal to the ab plane": 2.2, "at 16° from [1−10]": 4.2, "at 12° from [110]": 22}, "hole_density_of_states_mass_mₑ": 5.1, "effective_density_of_valence_states_at_300_K_per_cm3": 2.9e+20, "valence_top_at": "Γ", "distance_to_the_next_valence_band_eV": 0.14}, "ground_state": {"method": "r²SCAN", "program": "dft", "energy_above_hull_meV_per_atom": 148, "magnetic_order": "none"}, "notes_on_the_results": {"on_the_method": {"known_error": "We have no test on bands as narrow as its electrons' and holes', whose masses depend strongly on the functional, and whose real carriers often hop as small polarons."}}, "run_times": {"this_property": ["r²SCAN single point with band energies, 5 runs (25 atoms, 48 k-points): from 14 s (bands at 78 k-points) to 39 s (bands at 320 k-points) on 16 vCPUs (AMD EPYC), summing to 1.8 min.", "BoltzTraP2, band interpolation and Boltzmann transport (25 atoms, 5 bands, 461 irreducible k-points): 12 s on 4 vCPUs (AMD EPYC).", "Together these used 30 vCPU-minutes."]}}